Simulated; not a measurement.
{"formula": "LaSi2", "space_group": "P6/mmm", "property": "orbital make-up of the electronic states", "method": {"name": "r²SCAN, with Löwdin's projections of the states", "program": "our DFT code", "known_error": "In our tests on 61 crystals, our DFT code and VASP agreed within 0.05 eV on a centre and 1 point on a share nine times in ten, but another choice of orbitals often changes a share by 10 to 60% of itself, and typically moves a centre by 0.1 eV, or by 0.3 for an early metal's d and 0.7 for a metal's p."}, "notes": ["Our DFT code projects the states on free atoms' orbitals, made orthogonal by Löwdin's method, and our own script averages over energy, so counts and shares are approximate.", "A shell's centre is the mean energy of the middle 80% of its filled states, over all its element's atoms, and its marks are the means around their 10% and 90% points. Its count includes its share of the bonds, so a formally empty shell has one too.", "Energies are from the Fermi level, and states are counted down to −12 eV, or −17 for La 5d and Si 3p. A shell may have gaps between its marks, so its centre is a mean and needn't be a level. Weight in a distant band can pull a mark far out, and the centre too.", "Densities of states are of both spins, and are converged to about 5%, except beside narrow peaks and in dips. Those at the Fermi level are averaged over about 0.1 eV, so beside a steep edge they take in its tail.", "The rest of the states lies in shells that aren't named, such as most elements' outer s, or in no orbital, as between the atoms. Most metals' empty p shells aren't projected on, so their neighbours' counts and shares take in part of that weight.", "The d shell of La is wide enough to take in part of the neighbours' states, so its weight in the filled states and at the Fermi level can be too high.", "The f shell of La is empty in the free atom, so its count is mixed in from other states, and its weight in the filled states and at the Fermi level depends much on the projection."], "caution": "The crystal's structure or ground state is in some doubt; see the notes after the results.", "values": {"filled_shells": {"La 5d": {"electrons_per_atom": 2.2, "centre_eV": -2.58, "lower_mark_eV": -8.4, "upper_mark_eV": -0.4}, "La 4f": {"electrons_per_atom": 0.2, "centre_eV": -1.23, "lower_mark_eV": -5.4, "upper_mark_eV": -0.1}, "Si 3p": {"electrons_per_atom": 2.8, "centre_eV": -3.86, "lower_mark_eV": -8.2, "upper_mark_eV": -1.1}}, "states_at_the_fermi_level_per_eV_per_atom": 0.69, "mean_states_per_eV_per_atom_in_ranges_from_the_fermi_level": {"−1.5 to 0 eV": 0.43, "−0.3 to 0 eV": 0.74, "0 to 0.3 eV": 0.6, "0 to 1.5 eV": 0.54}, "shares_at_the_fermi_level_percent": {"Si 3p": 36, "La 5d": 32, "La 4f": 11, "the rest": 21}, "states_at_the_fermi_level_per_eV_per_atom_of_its_element": {"La 5d": 0.66, "La 4f": 0.23, "Si 3p": 0.37}}, "structure": {"cell": {"a": 4.118, "c": 4.433}, "sites": [["La", "1a", 0, 0, 0], ["Si", "2d", "1/3", "2/3", 0.5]], "relaxed_in": "r²SCAN", "starting_structure": "a calculated one from the Alexandria database"}, "ground_state": {"method": "r²SCAN", "program": "our DFT code", "energy_above_hull_meV_per_atom": 33, "magnetic_order": "none"}, "repeats": [{"of": "the analysis of the shells", "report": ["Our own script projected VASP's r²SCAN states of our DFT code's structure on free atoms' orbitals, made orthogonal by Löwdin's method, so counts and shares are approximate.", "Filled states per atom, of the shells that this analysis covers, with their centre, and in brackets their mean energies around the 10% and the 90% mark: La 5d, 2.2 electrons at −2.60 eV (−8.40 to −0.43); La 4f, 0.2 electrons at −1.36 eV (−5.76 to −0.09); Si 3p, 2.8 electrons at −3.86 eV (−8.25 to −1.10).", "Energies are from the Fermi level, and states are counted down to −12 eV, or −17 for La 5d and Si 3p. A shell may have gaps between its marks, and a little weight in a distant band can pull either one far out. The d shell of La is wide enough to take in part of its neighbours' states, so its count can be too high. The f shell of La is empty in the free atom, so what is counted in it is mixed in from other states, and depends much on the projection."]}, {"of": "the analysis of the Fermi level", "report": ["Our own script projected VASP's r²SCAN states of our DFT code's structure on free atoms' orbitals, made orthogonal by Löwdin's method, so counts and shares are approximate.", "States at the Fermi level, per eV and per atom of each element: La 5d 0.681, La 4f 0.246 and Si 3p 0.389. So the states there are 32% La 5d, 11% La 4f, 36% Si 3p and 21% in other orbitals. The d shell of La is wide enough to take in part of its neighbours' states, so its share can be too high. The f shell of La is empty in the free atom, so its share depends much on the projection.", "All the states, of both spins, per eV and atom: 0.716 at the Fermi level. Below it they average 0.743 over 0.3 eV and 0.425 over 1.5 eV, and above it 0.595 and 0.541.", "Within 1.5 eV of the Fermi level, and averaged over about 0.1 eV, that density is highest (0.77) at −0.10 eV, and stays above half of that from −0.42 to +0.42 eV. It is lowest (0.31) at −0.75 eV."]}], "notes_on_the_results": {"notes": ["Within 1.5 eV of the Fermi level the density of states, per eV and atom and averaged over about 0.1 eV, is highest (0.77) at −0.10 eV. It stays above half of that from −0.42 to +0.42 eV. Within 1.5 eV of the Fermi level it is lowest (0.31) at −0.75 eV.", "The remaining notes are on the crystal's structure and ground state.", "The crystal lies 33 meV per atom above another structure of this formula, one from the Materials Project in space group I4_1/amd."]}, "run_times": {"this_property": ["Our DFT code, r²SCAN single point with density of states (3 atoms, 800 k-points, 4,860-point k-mesh for the density of states): 13 s on 4 vCPUs (Intel Xeon)."]}}